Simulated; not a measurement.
{"formula": "AgHg2AlSe4", "space_group": "I-42m", "property": "core-level shift in X-ray photoemission", "of": {"line": "Ag 3d", "reference": "silver, in space group 225"}, "method": {"name": "r²SCAN without spin–orbit coupling, with a core electron taken out of one atom in a supercell of 64 atoms, and the valence electrons relaxed (ΔSCF). Our own script subtracts the reference crystal's result", "program": "VASP 6.6.1, with our DFT code and pydefect 0.10.1 for a charged supercell's images", "known_error": "In our tests on 31 lines of mostly covalent crystals with a gap and no oxygen or halogen, it missed the measured shifts by 0.3 eV on average, usually too high, and by about 0.9 in diamond, AlN and ZnS, while in ionic oxides most shifts were about 1 eV too high."}, "notes": ["The hole leaves the supercell charged. The screening part includes a correction of +0.19 eV for its periodic images, with the electrons' permittivity of 8.9 to 9.0 that our DFT code gives in r²SCAN.", "Counted from the valence band's top, as the known error's measurements of such crystals are too, a shift tells as much of that top as of the atom's charge. Counted from the Fermi level, as most spectra are, the line would lie higher by up to that top's real distance from the conduction band. The top is r²SCAN's, whose error differs between kinds of state, so a small shift between two crystals with unlike tops may be the functional's.", "A positive shift is a higher binding energy than the reference's. The initial-state part is from the level's depth in the ground state, and the screening part is positive where the hole is screened less well than in the reference. Satellites, vibrations and surfaces are left out.", "The level's depth is from the crystal's own cell, and the screening part from two runs of the supercell with the same settings, with the hole and without. There the hole's atom is a species of its own, and the others may have softer PAW files.", "The reference was calculated at its measured structure.", "The remaining notes are on the crystal's structure and ground state.", "r²SCAN+rVV10 puts Cu's and Ag's filled d levels too high, so such a compound's gap is typically 0.6 to 1.1 eV too narrow, and can close."], "structure": {"cell": {"a": 6.065, "c": 11.549}, "sites": [["Ag", "2a", 0, 0, 0], ["Hg", "4d", 0, 0.5, 0.25], ["Al", "2b", 0, 0, 0.5], ["Se", "8i", 0.233, 0.233, 0.3857]], "relaxed_in": "r²SCAN+rVV10", "starting_structure": "a calculated one from the Alexandria database"}, "values": {"binding_energy_from_the_valence_band_top_eV": 367.2, "binding_energy_shift_eV": -1.1, "initial_state_part_eV": -1.96, "screening_part_eV": 0.86, "counted_from": "the valence band's top", "reference_counted_from": "the Fermi level"}, "ground_state": {"method": "r²SCAN+rVV10", "program": "our DFT code", "energy_above_hull_meV_per_atom": 17, "magnetic_order": "none"}, "run_times": {"this_property": ["Our DFT code, r²SCAN DFPT permittivity and Born charges with their ground state (8 atoms, 147 k-points, further k-points of its own for the field's response): 24 s on 16 vCPUs (AMD EPYC).", "pydefect, image-charge correction: 1 s on 4 vCPUs (AMD EPYC).", "Its runs, timed or not, include those on its reference."]}}